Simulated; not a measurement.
{"formula": "CaNiAs2O7", "space_group": "P2_1/c", "property": "effective masses", "method": {"name": "r²SCAN+U without spin–orbit coupling or phonons, as the bare bands' conductivity masses, averaged over each edge's carriers at 300 K", "program": "The DFT code and BoltzTraP2 26.3.1"}, "notes": ["A carrier's mass is the harmonic mean over directions.", "The distance to the next band is the least at one k-point, among the states within 0.1 eV of the edge.", "The moments are held in their order, which a real crystal may have lost at 300 K. Another order, even of nearly the same energy, can halve or double a heavy mass.", "Values are capped at 50 mₑ. A heavier mass is only rough, and the interpolation's noise can make it far too light.", "These masses can depend strongly on the U, and with the same U two codes differed by a quarter in one of our tests. Real carriers in such a crystal may hop as small polarons, which are left out.", "Coordinates of k are in the reciprocal axes of the conventional cell.", "The remaining notes are on the crystal's structure and ground state.", "In our tests on oxides of divalent Mn or Ni, the gap in r²SCAN with a U was mostly too narrow, by up to 1.8 eV.", "r²SCAN+U can choose the wrong magnetic order, or give one to a crystal that really has none."], "caution": "Some of these results are doubtful; see the notes after them.", "structure": {"cell": {"a": 7.338, "b": 8.93, "c": 9.3, "beta": 110.66}, "sites": [["Ca", "4e", 0.2438, 0.0636, 0.055], ["Ni", "4e", 0.3033, 0.0575, 0.6942], ["As", "4e", 0.0849, 0.7383, 0.7732], ["As", "4e", 0.4858, 0.6995, 0.0508], ["O", "4e", 0.0767, 0.6393, 0.6189], ["O", "4e", 0.1265, 0.2331, 0.6965], ["O", "4e", 0.1673, 0.5852, 0.2911], ["O", "4e", 0.2517, 0.6434, 0.9338], ["O", "4e", 0.3565, 0.1882, 0.5414], ["O", "4e", 0.4818, 0.083, 0.3028], ["O", "4e", 0.4965, 0.6191, 0.6003]], "relaxed_in": "r²SCAN+U (U = 2.4 eV on Ni)", "starting_structure": "a calculated one from the Materials Project"}, "values": {"electron_mass_mₑ": 0.62, "electron_masses_by_direction_mₑ": {"at 3° from [101]": 0.55, "at 18° from [10−1]": 0.66, "along b": 0.68}, "electron_density_of_states_mass_mₑ": 0.58, "effective_density_of_conduction_states_at_300_K_per_cm3": 1.1e+19, "conduction_bottom_at": "Γ", "distance_to_the_next_conduction_band_of_its_spin_eV": 0.26, "hole_mass_mₑ": 26, "hole_masses_by_direction_mₑ": {"along b": 11, "at 4° from c": "over 50", "at 4° from the normal to the bc plane": "over 50"}, "hole_density_of_states_mass_mₑ": 20, "effective_density_of_valence_states_at_300_K_per_cm3": 2.3e+21, "valence_top_at": "zone-boundary point k = (0.5, 0.5, −0.5)", "distance_to_the_next_valence_band_of_its_spin_eV": 0.0}, "ground_state": {"method": "r²SCAN+U", "program": "dft", "energy_above_hull_meV_per_atom": 19, "magnetic_order": "antiferromagnetic"}, "notes_on_the_results": {"notes": ["Holes, whose edge lies at the zone-boundary point k = (0.5, 0.5, −0.5): 10.8 mₑ along b, 53 at 4° from c and 190 at 4° from the normal to the bc plane, with a harmonic mean of 25.7. Their density-of-states mass, with all bands and valleys, is 20.4 mₑ. Two bands of one spin meet at the edge, to within 5 meV."], "on_the_method": {"known_error": "We have no test on magnets or on bands as narrow as its holes', whose masses depend strongly on the functional and the U, and whose real carriers often hop as small polarons."}}, "run_times": {"this_property": ["r²SCAN+U single point with band energies, 8 runs (44 atoms, 72 k-points, spin-polarised): from 3.8 min (bands at 33 k-points) to 9.9 min (bands at 160 k-points) on 16 vCPUs (Intel Xeon), summing to 49 min.", "BoltzTraP2, band interpolation and Boltzmann transport (44 atoms, 20 bands, 246 irreducible k-points): 5 s on 4 vCPUs (AMD EPYC).", "Together these used 13 vCPU-hours."]}}